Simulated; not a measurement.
{"formula": "SrAuF4", "space_group": "I4/mcm", "property": "magnetic ground state among collinear orders", "method": {"name": "r²SCAN", "program": "dft", "known_error": "On insulators without a U in our tests, it told rightly whether a magnet has a net moment or is an antiferromagnet in 124 of 135, missed measured ordered moments by 0.4 μB on average, and gave an order to 9 of 22 that really have none. Its competing phases and elements may have used any of our builds. Put on one zero, their energies agreed within 0.13 meV per atom in nine of ten, but about one magnetic run in fifty ended in another state."}, "notes": ["The moments are spins alone, and a site's is that within a sphere whose radius is about 0.4 of its atom's shortest bond.", "The values with spin–orbit coupling rest on a further run, with no atom moved and the spins started along c. All the others leave it out.", "With spin–orbit coupling a gap in r²SCAN is usually too narrow, so it needn't be nearer the real one than the gap without."], "caution": "Some of these results are doubtful; see the notes after them.", "values": {"magnetic_order": "antiferromagnetic", "kind_of_order_is_decided_in_this_method": true, "net_moment_μB_per_formula_unit": 0.0, "site_moments_μB": {"Au": [0.59, -0.59], "F": [0.09, -0.09]}, "with_spin_orbit": {"sizes_of_spin_moments_μB": {"Au": 0.56}}, "without_it_on_the_same_k_points": {"sizes_of_spin_moments_μB": {"Au": 0.59}}, "list_of_orders": [{"order": "the ground state's order (spins opposed in all of the Au–Au pairs at 4.12 Å and none at 5.61 Å)", "energy_meV_per_magnetic_atom": -4.2}, {"order": "spins opposed in none of the Au–Au pairs at 4.12 Å and all at 5.61 Å", "energy_meV_per_magnetic_atom": -4.2}, {"order": "spins opposed in half of the Au–Au pairs at 4.12 Å and all at 5.61 Å", "energy_meV_per_magnetic_atom": -2.3}, {"order": "spins opposed in half of the Au–Au pairs at 4.12 Å and none at 5.61 Å", "energy_meV_per_magnetic_atom": -2.3}, {"order": "parallel spins", "energy_meV_per_magnetic_atom": 0}]}, "structure": {"cell": {"a": 5.825, "c": 11.212}, "sites": [["Sr", "4a", 0, 0, 0.25], ["Au", "4d", 0, 0.5, 0], ["F", "16l", 0.181, 0.681, 0.1336]], "relaxed_in": "r²SCAN", "starting_structure": "a calculated one from the Alexandria database"}, "ground_state": {"method": "r²SCAN", "program": "dft", "energy_above_hull_meV_per_atom": 56}, "notes_on_the_results": {"notes": ["By their coarse meshes of k-points, the list's energies can be several meV off.", "Spins are opposed in all of the Au–Au pairs at 4.12 Å and in none at 5.61 Å. The spins form alternating (100) layers, 2.9 Å apart.", "This is the lowest state found from eight collinear starts. The list's distances and energies, per Au, are from rougher runs with fewer k-points, on the structure relaxed from parallel spins. With the full k-points, and relaxed only where that promised a gain, this state lies 4.2 meV per Au below parallel spins. Relaxing this order promised next to no gain, so its structure is the one to which the parallel start relaxed. The list leaves out further states, from −2.2 up.", "Without a U, the gap in r²SCAN of a compound with moments on an open d shell can be several times too narrow."]}}